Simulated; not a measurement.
{"formula": "In2AlAs3", "space_group": "I-4m2", "property": "Seebeck coefficient against doping and temperature", "of": {"carriers": "holes"}, "method": {"name": "Boltzmann equation at a constant relaxation time, on HSE06's bands with spin–orbit coupling, as our own script fitted them to its levels and r²SCAN's", "program": "The DFT code and BoltzTraP2 26.3.1", "known_error": "In our tests on 16 doped crystals with gaps under 1 eV in r²SCAN, it missed 66 measured coefficients by 20 μV/K in the median, and nine in ten by under 70. Our checks add no k-points between the lines that a note describes, so a value can occasionally be off by several times what they show, above all where many bands cross near an edge, as in a supercell."}, "notes": ["Each mass is that of one parabolic band with as many holes and the same conductivity or Seebeck coefficient.", "The values without an axis are for grains of all orientations side by side.", "While one sign of carrier conducts, the coefficient depends on how the relaxation time changes with energy, and not on its length. The second set of values has scattering in proportion to the density of states, which in doped crystals missed measurements by more, nearly always falling short, and sometimes had the wrong sign.", "Doping only moves the Fermi level in the static crystal's bands, which is crude at 10²¹ per cm³. Phonon drag and polarons are left out, and whether the crystal can be so doped or so heated isn't calculated."], "caution": "Some of these results are doubtful; see the notes after them.", "values": {"net_doping_per_cm3": [1e+18, 1e+19, 1e+20, 1e+21], "seebeck_coefficient_microvolt_per_K": {"300 K": [380, 219, 107, 40], "600 K": [544, 352, 186, 76], "900 K": [624, 430, 247, 107]}, "seebeck_coefficient_with_scattering_by_density_of_states_microvolt_per_K": {"300 K": [247, 88, 50, 9], "600 K": [400, 214, 92, 25], "900 K": [426, 299, 139, 44]}, "seebeck_coefficient_by_axis_microvolt_per_K": {"a": {"300 K": [370, 212, 106, 40], "600 K": [539, 348, 184, 78], "900 K": [621, 428, 246, 111]}, "c": {"300 K": [414, 240, 108, 40], "600 K": [557, 363, 190, 72], "900 K": [629, 435, 249, 98]}}, "conductivity_over_relaxation_time_1e18_per_ohm_m_s": {"300 K": [0.072, 0.63, 5.3, 44], "600 K": [0.056, 0.55, 5.1, 43], "900 K": [0.05, 0.5, 4.8, 41]}, "conductivity_over_relaxation_time_by_axis_1e18_per_ohm_m_s": {"a": {"300 K": [0.083, 0.7, 5.7, 45], "600 K": [0.061, 0.59, 5.5, 45], "900 K": [0.054, 0.54, 5.1, 44]}, "c": {"300 K": [0.049, 0.48, 4.5, 41], "600 K": [0.045, 0.45, 4.4, 39], "900 K": [0.043, 0.43, 4.2, 36]}}, "undoped_seebeck_coefficient_microvolt_per_K": {"600 K": -637, "900 K": -419}, "undoped_seebeck_coefficient_with_scattering_by_density_of_states_microvolt_per_K": {"600 K": -869, "900 K": -575}, "undoped_seebeck_coefficient_by_axis_microvolt_per_K": {"a": {"600 K": -634, "900 K": -421}, "c": {"600 K": -644, "900 K": -414}}, "undoped_conductivity_over_relaxation_time_1e18_per_ohm_m_s": {"600 K": 0.00011, "900 K": 0.0064}, "undoped_conductivity_over_relaxation_time_by_axis_1e18_per_ohm_m_s": {"a": {"600 K": 0.00012, "900 K": 0.0069}, "c": {"600 K": 9.5e-05, "900 K": 0.0054}}, "undoped_carriers_of_each_sign_per_cm3": {"600 K": 290000000000000.0, "900 K": 1.8e+16}, "fermi_level_below_the_valence_band_top_eV": {"300 K": [-0.04, 0.03, 0.14, 0.39], "600 K": [-0.16, -0.04, 0.11, 0.37], "900 K": [-0.32, -0.14, 0.06, 0.35]}, "conductivity_mass_in_electron_masses": {"300 K": [0.39, 0.45, 0.53, 0.64], "600 K": [0.51, 0.52, 0.55, 0.66], "900 K": [0.56, 0.56, 0.58, 0.68]}, "seebeck_mass_in_electron_masses": {"300 K": [0.41, 0.52, 0.84, 1.3], "600 K": [0.74, 0.77, 0.92, 1.3], "900 K": [0.94, 0.95, 1.0, 1.3]}, "highest_power_factor_over_relaxation_time_1e10_W_per_m_K2_s": {"300 K": 7.0, "600 K": 25, "900 K": 48}, "doping_at_that_power_factor_per_cm3": {"300 K": 1e+21, "600 K": 9e+20, "900 K": 9e+20}, "seebeck_coefficient_at_that_power_factor_microvolt_per_K": {"300 K": 40, "600 K": 79, "900 K": 111}, "with_a_coefficient_of_at_least_100_microvolt_per_K": {"highest_power_factor_over_relaxation_time_1e10_W_per_m_K2_s": {"300 K": 6.1, "600 K": 24}, "doping_at_that_power_factor_per_cm3": {"300 K": 1e+20, "600 K": 5e+20}, "seebeck_coefficient_at_that_power_factor_microvolt_per_K": {"300 K": 102, "600 K": 101}}, "gap_of_these_bands_eV": 1.03}, "structure": {"cell": {"a": 4.196, "c": 17.837}, "sites": [["In", "4e", 0, 0, 0.3374], ["Al", "2a", 0, 0, 0], ["As", "2c", 0, 0.5, 0.25], ["As", "4f", 0, 0.5, 0.5742]], "relaxed_in": "r²SCAN+rVV10", "starting_structure": "a calculated one, made by putting other elements into a structure from the Materials Project or the Crystallography Open Database and relaxing it with the learned potential PET-OMat"}, "ground_state": {"method": "r²SCAN+rVV10", "program": "dft", "energy_above_hull_meV_per_atom": 13, "magnetic_order": "none"}, "notes_on_the_results": {"notes": ["The bands are r²SCAN's, corrected by a fit to HSE06's own levels at 54 k-points. Near the edges the fit misses a point that is left out of it by about 1 meV, on average.", "The bands have a gap of 1.03 eV, against a gap of 0.75 eV in r²SCAN with spin–orbit coupling.", "Within 0.3 eV of their top, the valence bands have maxima at Γ (one valley) and at Γ (one valley, 0.11 eV lower).", "The sums count the calculated bands' states within 1.2 eV of the band edges, with BoltzTraP2's limit on the Fermi function's argument (fd._FD_XMAX) set to 60. For the second set, our script finds the mean squared velocity at each energy in bins of 0.005 meV, on up to eight randomly shifted k-meshes.", "BoltzTraP2 interpolated the bands from 401 k-points that symmetry leaves distinct, and misses further points near the edges by about 1 meV. The crystal's lattice planes lie up to 8.9 Å apart, so each k-point near a band edge was put on a line of 12 across the zone, at right angles to those planes. As a check, the sums were repeated with lines of half as many, and with a Fourier series that is smoother from one line to the next, each time with other random shifts. That changes the given tables of Seebeck coefficients and conductivities by 3% or less, with a coefficient's size taken as at least 86 μV/K and at most 500.", "At 900 K and light doping, the undoped crystal's own electrons and holes shrink the second set's values. Those values then hang on the gap.", "The undoped values hang on the gap, and the coefficient above all on the assumption that electrons and holes have the same relaxation time. At 600 and 900 K they hold only for a perfect crystal, since a real one's defects can outnumber so few carriers. At 300 K so few carriers cross the gap that they aren't given.", "The highest power factor is sought among the dopings of 10¹⁷ to 10²¹ per cm³ that give the coefficient the carriers' own sign, and leave the Fermi level within 0.5 eV of the gap. At 300 K it is still rising at one of those limits. At 300 and 600 K its coefficient is under 100 μV/K in size, so the carriers' own conduction of heat would leave a poor thermoelectric.", "The remaining notes are on the crystal's structure and ground state.", "At its size, the gap in r²SCAN+rVV10 is typically 20 to 40% too narrow, by our tests, and can be under half the real one."]}, "run_times": {"this_property": ["r²SCAN single point, 2 runs (6 atoms): 9 s (243 k-points) and 10 s (64 k-points) on 4 vCPUs (AMD EPYC).", "r²SCAN single point with band energies, 2 runs (6 atoms, 144 k-points): 7 s (bands at 3 k-points) and 16 s (bands at 87 k-points) on 4 vCPUs (AMD EPYC).", "r²SCAN+SOC single point with band energies, 5 runs (6 atoms, 147 k-points): from 14 s (bands at 30 k-points) to 85 s (bands at 124 k-points) on 16 vCPUs, summing to 3.5 min.", "r²SCAN+SOC single point with band energies, 3 runs (6 atoms, 147 k-points): from 18 s (bands at 4 k-points) to 24 s (bands at 15 k-points) on 4 vCPUs (AMD EPYC), summing to 65 s.", "Gaussian-process model of a hybrid's correction to the bands, 3 runs: 1 to 2 s each on 4 vCPUs (Intel Xeon), summing to 4 s.", "HSE06+SOC single point with band energies, 2 runs (6 atoms, 25 k-points, light settings): 99 s (bands at 20 k-points) and 2.1 min (bands at 28 k-points) on 16 vCPUs (AMD EPYC).", "BoltzTraP2, band interpolation and Boltzmann transport, 3 runs (6 atoms, 12 bands): from 14 s to 23 s (both of those: 401 irreducible k-points) on 4 vCPUs (AMD EPYC), summing to 57 s.", "BoltzTraP2, band interpolation and search for valleys (6 atoms, 12 bands, 160 irreducible k-points): 9 s on 4 vCPUs (AMD EPYC).", "Together these used 2.1 vCPU-hours."]}}